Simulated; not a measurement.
{"formula": "K2Hg2HfI6", "space_group": "C2/m", "property": "electric field gradients and quadrupole couplings", "method": {"name": "r²SCAN+rVV10", "program": "dft", "known_error": "These runs use's own PAW data, which differ from the ground state's."}, "notes": ["The gradients are for atoms at rest. Vzz is the tensor's principal value of largest size. A coupling is the size of eQVzz/h, for the isotope's tabulated quadrupole moment Q (Stone, IAEA, INDC(NDS)-0833, 2021). A site's number counts its element's sites in the structure's order.", "Spin–orbit coupling is left out, which can move the gradients at and beside Hg, Hf and I. In our tests it moved some heavy elements' by next to nothing, and Bi's in Bi₂Se₃ by over half.", "We haven't compared a gradient at Hg with measurement, so the known error doesn't cover it.", "The remaining notes are on the crystal's structure and ground state.", "The gap of a halide in r²SCAN+rVV10 is typically 25 to 35% too narrow, by our tests.", "With spin–orbit coupling a gap in r²SCAN+rVV10 is usually too narrow, so it needn't be nearer the real one than the gap without."], "caution": "The crystal's structure or ground state is in some doubt; see the notes after the results.", "structure": {"cell": {"a": 7.764, "b": 15.712, "c": 8.524, "beta": 118.47}, "sites": [["K", "4g", 0, 0.319, 0], ["Hg", "4h", 0, 0.1842, 0.5], ["Hf", "2a", 0, 0, 0], ["I", "4i", 0.2024, 0, 0.7958], ["I", "8j", 0.2552, 0.1279, 0.2331]], "relaxed_in": "r²SCAN+rVV10", "starting_structure": "a calculated one from the Alexandria database"}, "values": {"sites": {"K": {"Vzz_1e21_V_per_m2": 0.91, "asymmetry": 0.02, "isotope": "39K", "quadrupole_coupling_size_MHz": 1.33, "highest_NQR_line_MHz": 0.664}, "Hg": {"Vzz_1e21_V_per_m2": 3.87, "asymmetry": 0.68, "Vzz_axis": "at 56° to its shortest bond (to I)", "isotope": "201Hg", "quadrupole_coupling_size_MHz": 36.2, "highest_NQR_line_MHz": 19.5}, "Hf": {"Vzz_1e21_V_per_m2": -1.63, "asymmetry": 0.03, "isotope": "177Hf", "quadrupole_coupling_size_MHz": 133, "highest_NQR_line_MHz": 28.4}, "I1": {"Vzz_1e21_V_per_m2": 21.3, "asymmetry": 0.44, "isotope": "127I", "quadrupole_coupling_size_MHz": 355, "highest_NQR_line_MHz": 103}, "I2": {"Vzz_1e21_V_per_m2": 23.7, "asymmetry": 0.07, "isotope": "127I", "quadrupole_coupling_size_MHz": 394, "highest_NQR_line_MHz": 118}}}, "ground_state": {"method": "r²SCAN+rVV10", "program": "dft", "energy_above_hull_meV_per_atom": 115, "magnetic_order": "none"}, "notes_on_the_results": {"notes": ["The remaining notes are on the crystal's structure and ground state.", "The crystal's strongest bonds, judged by their lengths, formed layers before its relaxation, and now form a three-dimensional network."]}, "run_times": {"this_property": ["r²SCAN+rVV10 single point with electric field gradients (11 atoms, 108 k-points): 69 s on 4 vCPUs (Intel Xeon)."]}}